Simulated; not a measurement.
{"formula": "Zr2WO4(PO4)2", "space_group": "Pbcn", "property": "point defect", "of": {"defect": "F on O's site", "site": ["O", "8d", 0.0279, 0.1698, 0.4168]}, "method": {"name": "HSE06 supercell at one k-point, with the atoms held where r²SCAN left them after a search in PBEsol, and corrected for its size", "program": "VASP 6.6.1, with our DFT code for the band gap and the permittivities, and pydefect 0.10.1 for the correction"}, "notes": ["Only the nearest neighbours are listed, so longer bonds may be left out.", "In such a compound of W, HSE06's gap may be too wide as well as too narrow, and the levels' depths err with it.", "The remaining notes are on the crystal's structure and ground state.", "In a wide-gap oxide of Ti, V, Nb, Ta, Mo or W, the gap in r²SCAN is typically 0 to 15% below the measured edge of absorption, by our tests."], "caution": "Some of these results are doubtful; see the notes after them.", "values": {"host_band_gap_eV": 5.28, "stable_charges": [1, -1], "further_charges_may_be_stable": true, "transition_levels": [{"charges": "+1/-1", "above_valence_band_eV": 4.49, "below_conduction_band_eV": 0.78}]}, "structure": {"cell": {"a": 12.385, "b": 9.23, "c": 9.407}, "sites": [["Zr", "8d", 0.1307, 0.226, 0.0479], ["W", "4c", 0, 0.5384, 0.25], ["P", "8d", 0.1433, 0.1169, 0.3947], ["O", "8d", 0.0279, 0.1698, 0.4168], ["O", "8d", 0.0701, 0.3503, 0.8727], ["O", "8d", 0.0939, 0.4263, 0.1602], ["O", "8d", 0.1517, 0.0449, 0.9289], ["O", "8d", 0.1764, 0.1412, 0.239], ["O", "8d", 0.2192, 0.2008, 0.4935]], "relaxed_in": "r²SCAN", "starting_structure": "a calculated one from the Materials Project"}, "ground_state": {"method": "r²SCAN", "program": "our DFT code", "energy_above_hull_meV_per_atom": 5, "magnetic_order": "none"}, "notes_on_the_results": {"notes": ["Charges from +1 to −3 were calculated, in a supercell of 68 atoms whose images lie 9.2 Å apart. There, at one mean-value k-point, away from Γ, VASP relaxed 19 defect structures with PBEsol, and then, with r²SCAN, the best at each charge that the defect held. A relaxation stops, often at its first step in the second functional, once it is predicted to gain under 4 meV more in the first or 8 meV in the second, and that gain is counted. One that runs out of steps may have up to 50 meV left. The size correction (after Kumagai and Oba) uses a static permittivity of 8.0 to 9.4 by axis. Of three sites it is on the one that is lowest at a charge of +1, by 0.09 and 0.41 eV in PBEsol. Its other charges were started only there, and on another site its levels may differ. Of the six sites that O has, only three were calculated.", "VASP then ran HSE06 on four of the defect's structures and on the perfect cell, with the atoms held. Those are the states that were stable in r²SCAN or might become so, and the hybrid hasn't tested any other charge. The valence-band top is the perfect cell's highest level, moved by r²SCAN's step from its k-point to the true top, and the gap of 5.3 eV is HSE06's by our DFT code. These values leave out spin–orbit coupling, which narrows the ground state's gap by 0.02 eV.", "The study in r²SCAN has these doubts. A charge more negative than −1 would be unusual for this defect, and isn't counted. Its last electrons may be trapped on the host's atoms beside it. By this method an electron also traps itself in the perfect crystal, by 0.84 eV, so no more than the rest of its depth binds it to the defect. Whether a charge more negative than −1 is stable isn't known, since that turns on an energy that this method can't give. The hybrid ran only on its structures, so a level beside a charge of −2 isn't settled here either.", "As the Fermi level rises through the gap, the defect's charge seems to go from +1 to −1, then −2. (+1/−1) lies 4.49 eV above the valence-band top and 0.78 eV below the conduction-band bottom. It takes more than one electron at once, but there the charge 0 lies 0.07 eV higher, so near that a negative U isn't shown. (−1/−2) isn't settled, and came out 5.23 eV above the valence-band top and 0.05 eV below the conduction-band bottom.", "Counting from the valence-band top, the study from r²SCAN's energies, in the same gap, has (+1/0) at 3.88 eV; (0/−1) unsettled at 4.88 eV; (−1/−2) at 5.16 eV. That study's energy at a charge of 0 isn't plain r²SCAN's, whose self-interaction tends to spread a carrier. The trapped electron's energy is taken from its orbital, as calculated in the same structure without that carrier. Not all of that study's levels are settled.", "At a charge of +1, it has 1 P at 1.61 Å and 1 Zr at 2.36 Å, where O had 1 P at 1.53 Å and 1 Zr at 2.06 Å. At a charge of −1, it has 1 Zr at 1.94 Å, where O had 1 P at 1.53 Å and 1 Zr at 2.06 Å (of which 1 P is now 3.27 Å away), and lies 0.3 Å off the site, and one P atom has moved 1.6 Å away from the defect's site. At a charge of −2, with one unpaired electron and 67% of the atoms' spin on one W, it has 1 Zr at 1.95 Å, where O had 1 P at 1.53 Å and 1 Zr at 2.06 Å (of which 1 P is now 3.27 Å away), and one P atom has moved 1.6 Å away from the defect's site.", "At a charge of −2, HSE06 leaves a force of 0.7 eV/Å, net of any in the perfect cell, on an atom, so that state might gain up to some tenths of an eV by relaxing. With self-interaction taken out, the study in r²SCAN traps an electron 1.39 eV from the conduction-band bottom, at a charge of 0. Methods can differ by half an eV or more on such a carrier, even on one structure.", "That near the conduction-band bottom, and at so high a charge, (−1/−2) may not lie in the gap at all, given the error of the correction for the cell's size."], "on_the_method": {"known_error": "Twenty donors' levels were 0.13 eV from measured ones on average, but the eight deeper than 0.1 eV were 0.3 off and the worst 1.2."}}, "run_times": {"this_property": ["Our DFT code, HSE06 single point with band energies (68 atoms, 4 k-points, bands at 3 k-points): 6.5 min on 32 vCPUs (AMD EPYC).", "Our DFT code, r²SCAN single point with band energies (68 atoms, 24 k-points, bands at 4 k-points): 24 s on 16 vCPUs (AMD EPYC).", "Our DFT code, r²SCAN DFPT Γ-point phonons, permittivity and Born charges with their ground state (68 atoms, 8 k-points, further k-points of its own for the field's response): 4.9 min on 16 vCPUs (AMD EPYC).", "pydefect, finite-size charge corrections, 26 runs: 2 to 6 s each on 4 vCPUs, summing to 70 s.", "Its runs, timed or not, include those on the perfect crystal, and the semilocal search for the defect's structures."]}}